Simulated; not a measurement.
{"formula": "Mn6FeRu", "space_group": "Cmmm", "property": "electric field gradients and quadrupole couplings", "method": {"name": "r²SCAN", "program": "dft", "known_error": "In our tests on 74 crystals, none a known magnet or with a U, 83 quadrupole couplings lay typically 10% from the measured ones, but small ones can be far off, and in four salts with nearly degenerate d orbitals Fe's Mössbauer splittings were mostly 1.6 to 3 times too large."}, "notes": ["The gradients are for atoms at rest. Vzz is the tensor's principal value of largest size. A coupling is the size of eQVzz/h, for the isotope's tabulated quadrupole moment Q (Stone, IAEA, INDC(NDS)-0833, 2021). A site's number counts its element's sites in the structure's order.", "The gradients are those of the magnetic state, whose order, uneven filling of the orbitals or slight distortion can give a site a gradient or an asymmetry that the structure's symmetry forbids. Where it makes a site's atoms differ, the largest is given. An NQR line leaves out the hyperfine field of that order, which would split it.", "The remaining notes are on the crystal's structure and ground state.", "r²SCAN puts the magnetic metals Cr, Fe and Co too low in energy beside many of their compounds, so one that has been made can seem unstable, most of all where that element is among its competing phases.", "A non-collinear magnetic order, of which none was calculated, may be lower.", "r²SCAN can give a metal moments that are too large, or that the real one lacks, and can choose the wrong order.", "r²SCAN's large moments on Mn made several metals' volumes over 5% too large in our tests."], "caution": "Some of these results are doubtful; see the notes after them.", "values": {"sites": {"Mn1": {"Vzz_1e21_V_per_m2": -2.71, "asymmetry": 0.92, "Vzz_axis": "at 15° to its shortest bond (to Ru)", "isotope": "55Mn", "quadrupole_coupling_size_MHz": 21.6, "highest_NQR_line_MHz": 5.79}, "Mn2": {"Vzz_1e21_V_per_m2": 2.41, "asymmetry": 0.77, "Vzz_axis": "along b", "isotope": "55Mn", "quadrupole_coupling_size_MHz": 19.3, "highest_NQR_line_MHz": 5.29}, "Mn3": {"Vzz_1e21_V_per_m2": 1.39, "asymmetry": 0.16, "Vzz_axis": "along a", "isotope": "55Mn", "quadrupole_coupling_size_MHz": 11.1, "highest_NQR_line_MHz": 3.31}, "Fe": {"Vzz_1e21_V_per_m2": -7.16, "asymmetry": 0.02}, "Ru": {"Vzz_1e21_V_per_m2": -0.33, "asymmetry": 0.75, "isotope": "101Ru", "quadrupole_coupling_size_MHz": 3.67, "highest_NQR_line_MHz": 1.01}}}, "structure": {"cell": {"a": 7.094, "b": 7.851, "c": 3.92}, "sites": [["Mn", "4e", 0.25, 0.25, 0], ["Mn", "4h", 0.2479, 0, 0.5], ["Mn", "4j", 0, 0.2529, 0.5], ["Fe", "2a", 0, 0, 0], ["Ru", "2b", 0.5, 0, 0]], "relaxed_in": "r²SCAN", "starting_structure": "a calculated one from the Alexandria database"}, "ground_state": {"method": "r²SCAN", "program": "dft", "energy_above_hull_meV_per_atom": 15, "magnetic_order": "ferrimagnetic"}, "notes_on_the_results": {"notes": ["By Löwdin's projections, Mn1's d orbitals hold 5.65 electrons, and dxy + dx²−y² − (dxz + dyz)/2 − dz² is 0.00, with z along the axis of Vzz; Mn2's d orbitals hold 5.65 electrons, and dxy + dx²−y² − (dxz + dyz)/2 − dz² is +0.01, with z along the axis of Vzz; Mn3's d orbitals hold 5.52 electrons, and dxy + dx²−y² − (dxz + dyz)/2 − dz² is −0.01, with z along the axis of Vzz. These counts move charge from anions to cations, so they compare only between sites with like neighbours, and to about 0.03 electron. A positive imbalance makes Vzz more positive, but uneven p orbitals, which aren't counted, often outweigh it.", "At Fe and Ru, a coarser mesh of k-points may change the gradient by up to a quarter, or by 0.04 × 10²¹ V/m² where it is small.", "Where the asymmetry is near 1, Vzz's sign and axis say little."]}, "run_times": {"this_property": ["r²SCAN single point with electric field gradients, 2 runs (8 atoms, spin-polarised): 53 s (1,728 k-points) and 1.9 min (3,840 k-points) on 16 vCPUs (AMD EPYC).", "r²SCAN single point (8 atoms, 784 k-points, spin-polarised): 35 s on 16 vCPUs (AMD EPYC).", "Together these used 54 vCPU-minutes."]}}